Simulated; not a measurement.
{"film": "amorphous In–Ga–Zn oxide (In:Ga:Zn = 3:2:1)", "defect": "a proton", "series": "Protons in whole cells of amorphous In–Ga–Zn oxides, from film to film", "method": "Plane-wave PAW DFT in our DFT code, at the one k-point (¼, ¼, ¼) and at the film's own fixed lattice. r²SCAN found the structures, with the middle of a smooth cutoff at 330 eV in the searches and then at 540 eV. HSE06, DD-PBE0 and HISS are single points at those structures, at 510 eV. DD-PBE0 has 1/ε∞ = 0.267 of exact exchange, by the film's calculated ε∞, and HISS is a double range-separated hybrid. An even number of electrons was relaxed without spin, and then tested for a lower magnetic state in r²SCAN, but not in the hybrids. \"HSE06, relaxed\" has each structure converged again in HSE06. The search alone was at the k-point (½, ½, ½). A site is named by the metals about its O in the perfect film. The proton was relaxed from three starts on every O, and from more on the lower ones, with no anneal of the film. The hydride was relaxed in holes throughout the cell, and again about the lowest. A minimum or a hop wasn't kept if its atoms that move over 0.5 Å are 20 or more, and form a chain across the cell, and so join their own images. A glass can relax for good when it's disturbed. So at low or limiting minima the defect was undone and the film relaxed, and any gain of over 0.05 eV was added back there, and at each minimum that is nearer to that film than to the first. That test can miss a gain, so a low site may still owe some of its depth to one. It can also find a gain that a form hadn't taken, which puts that form too high. At −1, H was also searched throughout the cell as a hydroxyl beside two electrons that metals trap, mostly by drawing two metals together as the O between them made way. That search was at (¼, ¼, ¼), and passed over any form whose undoing left the glass itself lower. Each such form has its own correction for images. It had no hops, so how fast it arises is unknown. Hops between those minima were then tried in rounds, the likeliest to carry the flow first, by nudged elastic bands or from guessed saddles, and each saddle was converged and relaxed down both sides. It gets the lesser of their gains, and lies no lower than either. A converged elastic band also joins its own ends, at its top, and a low one that failed to was run longer, with twice the images. A band can step over a narrow saddle or a gain, or pass through a minimum or a hop that spans the cell, and so may join its ends too low. The search paired only minima whose O lie within 3.5 Å in the perfect film, and tried at most two hops between two O. But the film can shift two O together, so a last stage also allowed pairs whose O lie further apart, and any hop that was guessed to be low. It tried those that were likely to lower the way across, in up to six rounds. The long-range barrier is the top of the lowest way that was found from a site to its own periodic image, over the cell's lowest site, without the zero-point energy. The diffusivity D is that of one defect in equilibrium on the whole periodic network, as the mean of three axes. The search aims at the lowest way in any direction, so D is often that of one channel, which repeats from cell to cell. Rates are from harmonic transition-state theory with quantum modes and no thermal expansion, times Skodje and Truhlar's tunnelling factor for a parabolic barrier. A prefactor is one saddle's rate divided by exp(−barrier/kT), so it includes the zero-point energy, which the barrier leaves out. Every method's rate has r²SCAN's prefactor, in which any other mode within 15 cm⁻¹ of zero counts as 15. The modes are the whole cell's, at the search's settings. A site's share of the time includes its vibrations' free energy, and a rate from the lowest site counts only for that site's share. Only the sites and saddles that matter most were converged at 540 eV, and have their own hybrids and modes. The rest keep the search's energies, moved as those moved on average, though a hybrid can reorder them by a few tenths of an eV. A linear fit of ours, of the hybrids' energies to interatomic distances, then picked any further minima of charge +1 that a hybrid might put under the lowest, and up to three of those were converged too. One was passed over if it lay in another relaxed film, or if its own or a neighbour's undoing showed a gain in r²SCAN, or by that fit one of over half its depth in a hybrid. No value is the fit's. It also picked saddles to converge, where their assumed heights made a hybrid's way across seem too low or too high. A step's free energy is never taken as lower than that of either end. Where unconverged minima more than halved D in that way, the weightiest were converged too. A missed hop would make D too low, and a missed deeper site too high. A real film also has rarer and deeper sites than one cell, and other defects that trap, so fewer defects should move more slowly there. A formation energy has the Fermi level at the same method's conduction edge, with the atoms at rest, counts O from ½O₂ and H from ½H₂, and has Kumagai and Oba's correction for a charge's images, as the mean over the cell's converged structures at that charge. The level is the Fermi level at which the lowest forms that were found at the two charges tie, wherever they lie in the cell. It's counted from that edge, so one in the gap is negative. D at the edge is for the Fermi level at the conduction edge, if the proton freely becomes the cell's lowest hydride or, where that was searched, its lowest hydroxyl beside two trapped electrons, which are assumed not to move. It counts H's own three modes in each. A hydride can in fact hop, which may raise it by several decades where the (+1/−1) level is in the gap, while a lower form at −1 would lower it. In, Ga and Zn count as bonded to O within 2.65, 2.35 and 2.5 Å, and to H within 2.45, 2.2 and 2.25. A bond to O is broken or made if it passes that by 0.15 Å on both sides.", "film's_making": "The film is modelled by 8 cubic, periodic and stoichiometric cells of 174 atoms, with no surface and no hydrogen of their own. A learned potential cooled each from a melt, at 10 K/ps from 1,900 to 700 K, at no pressure. r²SCAN relaxed the cells to zero pressure, though a cube keeps a shear stress of about 1 GPa, and aged them: it put a vacancy (neutral, and +2) or a proton at each O, or a hydride beside each metal atom, relaxed, undid that and relaxed again, and kept any form that was over 0.04 eV lower with no O–O or metal–metal bond. A wider search can still find lower ones. A sputtered or ALD film isn't made so, and its structure may differ.", "known_errors": "In six cells of different compositions, r²SCAN's search went on with more starts at every O and about 70% more hops, but within its limits on which minima it pairs. That moved the barrier by at most 0.04 eV (3%), and D at 300 °C by at most 0.4 of a decade. An anneal by a learned potential, of 32 ps at up to 900 K, then led to a deeper site in two, by 0.12 and 0.18 eV (9 and 15% of the barrier, and about a decade in D), or in all six, by up to 0.5, if changes that span the cell count. In 14 cells the lowest site and the two weightiest saddles were converged again in a cell eight times as large, in r²SCAN at the lower cutoff and with no new search. The heights of 27 saddles moved by 0.12 eV (root mean square; 9% of the mean barrier), and by up to 0.3, while 1 didn't converge. None of those cells was of lowered density. Some of a site's depth in a hybrid may be a gain of the film's that r²SCAN lacks. The remaining tests were of single hops in such films. At the full cutoff and with opposite finite differences, 12 hops' r²SCAN prefactors moved by 0.08 of a decade (root mean square; 20%), but the harmonic approximation itself wasn't tested. At the same structures, 31 r²SCAN barriers differed in VASP by 0.05 eV (root mean square; 6%). Against the RPA at the same structures, 36 barriers of defects with H were on average 12% lower in r²SCAN, and 7 to 8% in HSE06 and DD-PBE0, while HISS's scattered by 12%. For 24 of bare vacancies, the root mean square difference was 5% in HSE06 and DD-PBE0, 10% in r²SCAN and 14% in HISS.", "lab_check": "For H⁺ in crystalline In₂O₃, HSE06's diffusivity at 450 °C was 6 times the measured one, within our bar of 30 times, but its activation energy was 44% (0.21 eV) too high, which misses our bar of 25%. In amorphous InGaZnO₄, HSE06's diffusivity (a geometric mean of eight cells) was off from four measured ones by a factor of 12 (from the logarithms' root mean square), within the bar of 30, being about 12 times too low at 100 °C and 19 times too high at 400. Its activation energy was 54% (0.44 eV) over the slope through those four, which misses the bar of 25%, and the other methods' were 46 to 68% over. The search was widened after the first comparison, in which HSE06 had a factor of 14 and 61%. The four are from one study, by way of a later paper's figure, of films rich in H whose ratio we took to be 1:1:1, and don't lie on one line: deuterium's slope up to 200 °C is 0.89 eV, and H's from 300 °C is 1.29. In crystalline ZnO, where we set no bar as measured slopes disagree, HSE06's diffusivity at 300 °C was about 85 times two measured ones, which traps may lower. Models of films' anneals and transistors' drift that were built on like calculations have missed their tests against measurements.", "cell": {"name": "cell 3", "atoms": "In36 Ga24 Zn12 O102", "side_Å": 12.99, "film's_density_g/cm³": 6.15, "defects_per_cm³": "5e+20"}, "search": "456 relaxations and 601 tried hops (24 of them in the last stage) gave 394 minima and 466 saddles that were kept. Of those, 3 sites and 13 tops were converged at 540 eV and kept, which in r²SCAN at 300 °C have 99% of the defect's time and 59% of the resistance. The main ones are given.", "lowest_sites": [{"site": "O 169 (In2Ga)", "hydrogen": [{"nearest_O_Å": 0.987, "next_O_Å": 1.75, "between_those_O_Å": 2.73, "nearest_O's_metals": "Ga at 1.93 Å (5 O), In at 2.23 Å (6 O)", "Bader_charge_e": 0.61}], "film's_change": {"furthest_move": "In by 1.46 Å", "move_over_0.5_Å": "1 In, 1 Zn and 1 O", "bonds_broken": "2 In–O and 1 Zn–O", "bonds_made": "2 In–O and 2 Zn–O"}, "over_the_lowest_eV": {"r²SCAN": 0.0, "HSE06": 0.0, "DD-PBE0": 0.0, "HISS": 0.0, "HSE06, relaxed": 0.0}, "share_of_the_defect's_time_in_r²SCAN": {"100 °C": "100%", "400 °C": "90%"}}, {"site": "O 93 (In3Ga)", "hydrogen": [{"nearest_O_Å": 0.981, "next_O_Å": 1.83, "between_those_O_Å": 2.74, "nearest_O's_metals": "In at 2.16 Å (5 O), In at 2.24 Å (6 O), In at 2.49 Å (6 O)", "Bader_charge_e": 0.6}], "film's_change": {"furthest_move": "Ga by 0.38 Å"}, "over_the_lowest_eV": {"r²SCAN": 0.19, "HSE06": 0.28, "DD-PBE0": 0.28, "HISS": 0.3, "HSE06, relaxed": 0.29}, "share_of_the_defect's_time_in_r²SCAN": {"100 °C": "0%", "400 °C": "3%"}}], "lowest_way_across_in_r²SCAN": {"steps": 15, "sites": "O 109 (In2GaZn), O 83 (In3Ga), O 173 (In3Ga), O 82 (In3), O 117 (In3Zn), O 91 (InGaZn2), O 123 (In2GaZn), O 125 (InZn2), O 110 (Ga2Zn), O 109 (In2GaZn)"}, "limiting_steps": [{"step": "the proton moves to another O", "top": "a saddle", "sites": ["In2Ga", "In2Ga2"], "H_moves_Å": 1.64, "film's_change": {"furthest_move": "O by 0.49 Å", "bonds_made": "1 In–O"}, "hydrogen": [{"nearest_O_Å": 1.2, "next_O_Å": 1.3, "between_those_O_Å": 2.47, "nearest_O's_metals": "Ga at 1.89 Å (4 O), Ga at 1.97 Å (5 O), In at 2.59 Å (6 O)", "Bader_charge_e": 0.61}], "atoms_within_3.5_Å_of_the_moving_H_xyz": "H 0.00 0.00 0.00; O -0.77 0.66 -0.65; O 1.06 -0.44 0.61; Ga 0.69 1.59 -1.40; Ga 1.57 1.14 1.43; Ga -2.09 -0.64 -1.31; O 0.77 2.42 0.33; O -2.57 -1.14 0.44; O 1.90 0.36 -2.11; O -0.79 -1.52 -2.34; In -1.27 2.88 0.59; In 1.81 -2.37 1.16; O -0.33 -3.12 0.72; Ga -2.61 -0.22 2.01; O -2.24 1.58 2.08; In 1.20 -1.56 -2.89", "imaginary_wavenumber_cm⁻¹": 1033, "over_the_lowest_site_eV": {"r²SCAN": 1.4, "HSE06": 1.58, "DD-PBE0": 1.61, "HISS": 1.83, "HSE06, relaxed": 1.61}, "prefactor_from_r²SCAN's_lowest_site_THz": {"100 °C": 1300.0, "200 °C": 400.0, "300 °C": 200.0, "400 °C": 130.0}, "share_of_the_network's_resistance_in_r²SCAN": {"100 °C": "25%", "400 °C": "14%"}}, {"step": "the proton turns on its O", "top": "a saddle", "sites": ["In2Ga2"], "H_moves_Å": 2.53, "film's_change": {"furthest_move": "O by 0.80 Å", "move_over_0.5_Å": "1 O", "bonds_made": "1 Ga–O"}, "hydrogen": [{"nearest_O_Å": 0.965, "next_O_Å": 2.41, "between_those_O_Å": 2.65, "nearest_O's_metals": "Ga at 1.94 Å (4 O), In at 2.30 Å (6 O), In at 2.53 Å (7 O)", "Bader_charge_e": 0.53}], "atoms_within_3.5_Å_of_the_moving_H_xyz": "H 0.00 0.00 0.00; O 0.13 0.88 -0.38; Ga -1.09 -1.88 -0.54; Ga 2.06 0.84 -0.57; O -1.85 -0.51 -1.46; In 0.20 2.15 1.53; O -1.04 -2.08 1.29; O 2.06 1.21 1.26; In -2.36 1.30 -0.42; O 0.52 -2.34 -1.38; O -2.78 0.04 1.32; O -0.73 0.72 2.99; Ga -1.15 -1.08 2.86; O 3.14 -0.50 -1.24; O -1.86 2.62 1.28", "imaginary_wavenumber_cm⁻¹": 150, "over_the_lowest_site_eV": {"r²SCAN": 1.26, "HSE06": 1.37, "DD-PBE0": 1.36, "HISS": 1.38, "HSE06, relaxed": 1.38}, "prefactor_from_r²SCAN's_lowest_site_THz": {"100 °C": 20.0, "200 °C": 20.0, "300 °C": 20.0, "400 °C": 21.0}, "share_of_the_network's_resistance_in_r²SCAN": {"100 °C": "18%", "400 °C": "8%"}}, {"step": "the proton moves to another O", "top": "a saddle", "sites": ["In3Ga", "In2Ga"], "H_moves_Å": 2.99, "film's_change": {"furthest_move": "Ga by 0.38 Å", "bonds_made": "1 Ga–O"}, "hydrogen": [{"nearest_O_Å": 1.166, "next_O_Å": 1.29, "between_those_O_Å": 2.43, "nearest_O's_metals": "Ga at 1.88 Å (4 O), Ga at 1.88 Å (4 O)", "Bader_charge_e": 0.61}], "atoms_within_3.5_Å_of_the_moving_H_xyz": "H 0.00 0.00 0.00; O 0.56 0.74 0.70; O -0.24 -0.86 -0.93; Ga 1.16 1.54 -0.89; In 0.46 -2.19 0.74; O 2.18 0.35 -1.82; O -0.26 2.14 -1.89; Ga 0.35 1.58 2.38; In -2.29 -1.48 -1.10; O -1.60 -2.56 0.66; In 1.21 -1.47 -2.49; O -1.27 2.72 0.90; O 2.41 -1.60 1.22; Ga -2.68 1.60 0.52; O -2.99 0.53 -0.94; O -2.81 0.33 1.89; O 1.72 -2.85 -0.90; O -0.01 -1.69 3.02", "imaginary_wavenumber_cm⁻¹": 870, "over_the_lowest_site_eV": {"r²SCAN": 1.52, "HSE06": 1.64, "DD-PBE0": 1.66, "HISS": 1.82, "HSE06, relaxed": 1.64}, "prefactor_from_r²SCAN's_lowest_site_THz": {"100 °C": 5000.0, "200 °C": 1900.0, "300 °C": 1000.0, "400 °C": 700.0}, "share_of_the_network's_resistance_in_r²SCAN": {"100 °C": "9%", "400 °C": "15%"}}, {"step": "the proton turns on its O", "top": "a saddle", "sites": ["In2GaZn"], "H_moves_Å": 1.56, "film's_change": {"furthest_move": "O by 0.72 Å", "move_over_0.5_Å": "1 O", "bonds_broken": "1 In–O", "bonds_made": "1 In–O"}, "hydrogen": [{"nearest_O_Å": 0.967, "next_O_Å": 1.99, "between_those_O_Å": 2.84, "nearest_O's_metals": "Zn at 2.13 Å (5 O), In at 2.14 Å (6 O), In at 2.63 Å (5 O)", "Bader_charge_e": 0.54}], "atoms_within_3.5_Å_of_the_moving_H_xyz": "H 0.00 0.00 0.00; O -0.01 0.64 0.72; O 0.89 -0.58 -1.68; Zn -1.69 1.36 -0.37; O -1.05 -1.93 0.19; Ga -0.69 -1.49 -1.56; In 2.25 -0.46 -0.05; In -1.10 -0.36 2.26; O -2.07 -0.26 -1.73; O -2.79 0.23 0.96; O 2.70 1.53 0.08; O -1.07 2.73 -1.55; O 2.54 -1.34 1.74; Ga 1.79 2.40 1.54", "imaginary_wavenumber_cm⁻¹": 209, "over_the_lowest_site_eV": {"r²SCAN": 1.38, "HSE06": 1.43, "DD-PBE0": 1.43, "HISS": 1.47, "HSE06, relaxed": 1.44}, "prefactor_from_r²SCAN's_lowest_site_THz": {"100 °C": 18.0, "200 °C": 17.0, "300 °C": 17.0, "400 °C": 18.0}, "share_of_the_network's_resistance_in_r²SCAN": {"100 °C": "3%", "400 °C": "7%"}, "sets_the_barrier_in": ["r²SCAN"]}, {"step": "the proton turns on its O", "top": "a saddle", "sites": ["In3Ga"], "H_moves_Å": 2.46, "film's_change": {"furthest_move": "O by 1.27 Å", "move_over_0.5_Å": "1 O", "bonds_broken": "1 In–O", "bonds_made": "1 In–O"}, "hydrogen": [{"nearest_O_Å": 0.97, "next_O_Å": 2.28, "between_those_O_Å": 2.95, "nearest_O's_metals": "Ga at 1.88 Å (4 O), In at 2.22 Å (6 O)", "Bader_charge_e": 0.58}], "atoms_within_3.5_Å_of_the_moving_H_xyz": "H 0.00 0.00 0.00; O -0.90 0.10 -0.36; O 0.70 -1.71 1.34; In -1.41 -1.70 0.83; O 1.78 1.02 1.22; In 1.19 2.03 -0.51; Ga -1.22 0.78 -2.08; O -1.38 -0.01 2.40; O -0.61 2.83 0.35; In 2.64 -0.92 1.00; O -0.82 -2.63 -1.17; O 0.08 1.99 -2.38; O 2.48 -1.73 -0.96; In -1.72 2.04 1.93", "imaginary_wavenumber_cm⁻¹": 306, "over_the_lowest_site_eV": {"r²SCAN": 1.38, "HSE06": 1.47, "DD-PBE0": 1.48, "HISS": 1.56, "HSE06, relaxed": 1.48}, "prefactor_from_r²SCAN's_lowest_site_THz": {"100 °C": 190.0, "200 °C": 150.0, "300 °C": 140.0, "400 °C": 140.0}, "share_of_the_network's_resistance_in_r²SCAN": {"100 °C": "0%", "400 °C": "1%"}, "sets_the_barrier_in": ["HSE06", "DD-PBE0", "HISS", "HSE06, relaxed"]}], "long-range_barrier_eV": {"r²SCAN": 1.38, "HSE06": 1.47, "DD-PBE0": 1.48, "HISS": 1.56, "HSE06, relaxed": 1.48}, "its_range_across_methods": {"eV": 0.18, "percent_of_their_mean": 12}, "that_barrier_plus_the_lowest_site's_formation_energy_eV": {"r²SCAN": 0.05, "HSE06": 0.22, "DD-PBE0": 0.59, "HISS": 0.63, "HSE06, relaxed": 0.27}, "level_(+1/−1)_between_the_lowest_forms,_with_H⁻_alone_at_−1,_from_the_conduction_edge_eV": {"r²SCAN": 1.27, "HSE06": 1.14, "DD-PBE0": 0.77, "HISS": 0.73, "HSE06, relaxed": 1.09}, "that_level_with_the_lower_of_H⁻_and_a_hydroxyl_beside_two_trapped_electrons_eV": {"r²SCAN": 1.02, "HSE06": 0.89, "DD-PBE0": 0.53, "HISS": 0.56, "HSE06, relaxed": 0.84}, "methods_agree_on_that_one's_sign": true, "diffusivity": {"100 °C": {"log10_of_D_in_cm²/s": {"r²SCAN": -18.2, "HSE06": -19.9, "DD-PBE0": -20.2, "HISS": -21.2, "HSE06, relaxed": -20.1}, "range_in_decades": 3.0, "log10_of_D_at_the_edge": "the same", "proton's_over_deuteron's_in_r²SCAN": 2.5}, "200 °C": {"log10_of_D_in_cm²/s": {"r²SCAN": -14.5, "HSE06": -15.8, "DD-PBE0": -16.0, "HISS": -16.9, "HSE06, relaxed": -15.9}, "range_in_decades": 2.3, "log10_of_D_at_the_edge": "the same", "proton's_over_deuteron's_in_r²SCAN": 2.1}, "300 °C": {"log10_of_D_in_cm²/s": {"r²SCAN": -12.1, "HSE06": -13.1, "DD-PBE0": -13.2, "HISS": -14.0, "HSE06, relaxed": -13.1}, "range_in_decades": 1.9, "log10_of_D_at_the_edge": "the same", "proton's_over_deuteron's_in_r²SCAN": 1.8}, "400 °C": {"log10_of_D_in_cm²/s": {"r²SCAN": -10.3, "HSE06": -11.1, "DD-PBE0": -11.2, "HISS": -12.0, "HSE06, relaxed": -11.2}, "range_in_decades": 1.6, "log10_of_D_at_the_edge": "the same", "proton's_over_deuteron's_in_r²SCAN": 1.6}}, "Arrhenius_fit_of_D": {"activation_energy_eV": {"r²SCAN": 1.31, "HSE06": 1.46, "DD-PBE0": 1.48, "HISS": 1.54, "HSE06, relaxed": 1.48}, "log10_of_D0_in_cm²/s": {"r²SCAN": -0.6, "HSE06": -0.2, "DD-PBE0": -0.2, "HISS": -0.5, "HSE06, relaxed": -0.1}}, "notes": ["The defect was undone at 78 minima of charge +1, and the film gained under 0.05 eV at each.", "The last stage ended with some hops still worth trying."], "run_times": ["rough r²SCAN relaxations of a search, in our DFT code, 81 runs (174 atoms): 40 to 248 s each on 4 vCPUs (AMD EPYC, Intel Xeon).", "rough r²SCAN searches for saddles, from guesses or nudged elastic bands, with their descents, in our DFT code, 346 runs (175 atoms): 102 to 6,008 s each on 4 vCPUs (AMD EPYC, Intel Xeon).", "rough r²SCAN searches for saddles, from guesses or nudged elastic bands, with their descents, in our DFT code, 24 runs (175 atoms): 62 to 1,121 s each on 8 vCPUs (AMD EPYC, Intel Xeon).", "rough r²SCAN relaxations of a search, in our DFT code, 3 runs (174 atoms): 31 to 88 s each on 8 vCPUs (AMD EPYC, Intel Xeon).", "r²SCAN relaxation and single point, in our DFT code, 3 runs (175 atoms): 599 to 1,063 s each on 8 vCPUs (Intel Xeon).", "single points in HSE06, DD-PBE0, HISS, with the search for lower states, in our DFT code, 16 runs (175 atoms): 39 to 77 s each on one H100.", "HSE06 relaxation and single point, in our DFT code, 3 runs (175 atoms): 25 to 31 s each on one H100.", "the whole cell's rough r²SCAN force constants, by finite differences, in our DFT code, 16 runs (175 atoms): 146 to 222 s each on one H100.", "r²SCAN saddle search and single point, in our DFT code, 13 runs (175 atoms): 224 to 1,540 s each on 8 vCPUs (AMD EPYC, Intel Xeon).", "HSE06 saddle search and single point, in our DFT code, 13 runs (175 atoms): 29 to 45 s each on one H100.", "the molecule H₂ in each method, in our DFT code (2 atoms): 179 s on 8 vCPUs (AMD EPYC)."]}